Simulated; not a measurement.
{"formula": "Ba2Ag5Ga4", "space_group": "Fmmm", "property": "plasma frequency and Fermi velocity", "method": {"name": "r²SCAN", "program": "The DFT code and BoltzTraP2 26.3.1", "known_error": "In our tests on 28 metals, its plasma frequencies missed the measured ones by 13% in the median and were mostly too high, most of all in the magnets Fe and FeSn, at 1.7 and 2.6 times the measured."}, "notes": ["BoltzTraP2 interpolated the bands from 957 irreducible k-points. The sums over the Fermi surface are at 300 K, without spin–orbit coupling. The plasma frequency is Drude's, unscreened. All electrons are taken to have one mean free path λ, which isn't calculated. Correlations that make electrons heavier are left out."], "values": {"plasma_frequency_eV": 3.43, "rms_fermi_velocity_1e5_m_per_s": 4.41, "resistivity_times_mean_free_path_1e-16_ohm_m2": 20.6, "lowest_plasma_frequency_eV": 3.32, "highest_plasma_frequency_eV": 3.49, "resistivity_times_mean_free_path_along_best_axis_1e-16_ohm_m2": 19.5, "resistivity_times_mean_free_path_along_worst_axis_1e-16_ohm_m2": 22.8}, "structure": {"cell": {"a": 6.032, "b": 10.492, "c": 16.14}, "sites": [["Ba", "8i", 0, 0, 0.3579], ["Ag", "4a", 0, 0, 0], ["Ag", "8e", 0.25, 0.25, 0], ["Ag", "8f", 0.25, 0.25, 0.25], ["Ga", "16m", 0, 0.1567, 0.1271]], "relaxed_in": "r²SCAN", "starting_structure": "a calculated one from the Alexandria database"}, "ground_state": {"method": "r²SCAN", "program": "dft", "energy_above_hull_meV_per_atom": 72, "magnetic_order": "none"}, "notes_on_the_results": {"notes": ["The plasma frequency is 3.49 eV along c, 3.48 along b and 3.32 along a, with a root mean square of 3.43. On their own k-mesh, these sums have 0.54 states per eV and atom at the Fermi level.", "The resistivity times λ is 19.5 × 10⁻¹⁶ Ω m² along c, 19.8 along b and 22.8 along a, with a harmonic mean of 20.6."]}, "run_times": {"this_property": ["r²SCAN single point with band energies, 7 runs (11 atoms, 192 k-points): from 9 s (bands at 70 k-points) to 32 s (bands at 957 k-points) on 16 vCPUs (AMD EPYC), summing to 2.5 min.", "BoltzTraP2, band interpolation and Boltzmann transport, 4 runs (11 atoms, 5 bands): from 4 s (70 irreducible k-points) to 7 s (957 irreducible k-points) on 4 vCPUs (Intel Xeon), summing to 22 s.", "Together these used 41 vCPU-minutes."]}}